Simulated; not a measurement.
{"formula": "LaAu11Zn", "space_group": "C2/m", "property": "relaxed structure and formation energy", "method": {"name": "r²SCAN", "program": "dft", "known_error": "On alloys and other crystals with few anions or none in our tests, it missed measured formation enthalpies by 0.05 eV per atom and volumes by 1.5% on average. Its competing phases and elements may have used any of our builds. Put on one zero, their energies agreed within 0.13 meV per atom in nine of ten, but about one magnetic run in fifty ended in another state."}, "notes": ["A learned potential took the relaxation's first steps, and DFT finished it. No distortion of lower symmetry was looked for, except any that an order of spins or orbitals brings, so the crystal may be unstable against one.", "The values with spin–orbit coupling rest on a further run, with no atom moved. All the others leave it out.", "The hull is built from a list of measured and predicted phases of these elements, in the same method. Most of those were relaxed by a learned potential and then loosely by DFT, which in a few left the potential's cell as it was.", "In our tests the cohesive energies of 22 transition metals missed by 0.4 eV per atom on average, and a compound carries its elements' errors in proportion.", "The states at the Fermi level are averaged over about 0.1 eV.", "A label such as Au1 counts that element's sites, in the structure's order.", "The formation energy is relative to double hcp La, fcc Au and hcp Zn.", "Our list of phases has no other structure of this formula, so none was compared."], "values": {"formation_energy_eV_per_atom": -0.29, "energy_above_hull_meV_per_atom": 16, "cohesive_energy_eV_per_atom": 3.6, "band_gap_eV": 0.0, "states_at_fermi_level_per_eV_per_atom": 0.27, "unenhanced_sommerfeld_coefficient_mJ_per_K2_per_mol_of_atoms": 0.65, "density_g_per_cm3": 15.99, "volume_Å3_per_atom": 18.94, "magnetic_order": "none", "formation_energy_with_spin_orbit_eV_per_atom": -0.293, "band_gap_with_spin_orbit_eV": 0.0, "states_at_fermi_level_with_spin_orbit_per_eV_per_atom": 0.28, "dimensions_of_bonding": 3, "is_polar": false, "nearest_neighbours_Å": {"Au–Zn": 2.63, "Au–Au": 2.76, "La–Au": 3.28}, "neighbours": {"La": "18 Au at 3.28 to 3.61 Å and 2 Zn at 3.67 Å", "Au1": "2 Zn at 2.76 Å, 8 Au (4 at 2.81 and 4 at 2.82 Å) and 2 La at 3.57 Å [icosahedron]", "Au2": "10 Au at 2.76 to 2.94 Å and 2 La at 3.61 Å [icosahedron]", "Au3": "1 Zn at 2.63 Å, 9 Au at 2.77 to 3.13 Å and 2 La at 3.39 and 3.47 Å [distorted icosahedron]", "Au4": "12 Au at 2.81 to 3.54 Å, 1 Zn at 2.89 Å and 1 La at 3.28 Å", "Zn": "10 Au (4 at 2.63, 2 at 2.76 and 4 at 2.89 Å) and 2 La at 3.67 Å [icosahedron]"}, "lowest_mixture_of_other_formulas": [{"formula": "LaAu6", "space_group": "C2/c", "share_of_atoms": 0.538, "formation_energy_eV_per_atom": -0.484, "structure_is_by_analogy": true}, {"formula": "Au3Zn", "space_group": "Cmce", "share_of_atoms": 0.308, "formation_energy_eV_per_atom": -0.149, "structure_is_from": "the Materials Project"}, {"formula": "Au", "share_of_atoms": 0.154}], "energy_above_that_mixture_meV_per_atom": 16}, "structure": {"cell": {"a": 5.517, "b": 13.342, "c": 7.136, "beta": 110.36}, "sites": [["La", "2a", 0, 0, 0], ["Au", "2c", 0, 0, 0.5], ["Au", "4e", 0.25, 0.25, 0], ["Au", "8j", 0.0895, 0.3945, 0.2202], ["Au", "8j", 0.1684, 0.1715, 0.3506], ["Zn", "2d", 0, 0.5, 0.5]], "relaxed_in": "r²SCAN", "before_relaxation": {"source": "a calculated one from the Alexandria database", "space_group": "C2/m", "cell": {"a": 5.574, "b": 13.347, "c": 7.293, "beta": 110.87}, "sites": [["La", "2a", 0, 0, 0], ["Au", "2c", 0, 0, 0.5], ["Au", "4e", 0.25, 0.25, 0], ["Au", "8j", 0.0935, 0.3939, 0.2206], ["Au", "8j", 0.1715, 0.1715, 0.3491], ["Zn", "2d", 0, 0.5, 0.5]]}}, "notes_on_the_results": {"notes": ["The relaxed crystal is itself among the listed phases, one from Alexandria.", "No lower state came from starting with parallel spins."]}, "run_times": {"relaxation_and_ground_state": ["The learned potential PET-MAD, first guess at the structure, which DFT may not use (13 atoms): 11 s on 4 vCPUs (Intel Xeon).", "r²SCAN single point, 2 runs (13 atoms): 16 s (160 k-points, light settings) and 21 s (45 k-points, spin-polarised) on 4 vCPUs (AMD EPYC).", "r²SCAN single point, 3 runs (13 atoms): from 12 s (160 k-points, spin-polarised, light settings) to 15 s (420 k-points) on 16 vCPUs (AMD EPYC), summing to 40 s.", "r²SCAN relaxation, 2 runs (13 atoms): 19 s (160 k-points, 7 steps) and 31 s (420 k-points, 4 steps) on 16 vCPUs (AMD EPYC).", "r²SCAN single point with band energies (13 atoms, 240 k-points, bands at 294 k-points): 26 s on 16 vCPUs (AMD EPYC).", "r²SCAN single point with density of states (13 atoms, 80 k-points, 640-point k-mesh for the density of states): 19 s on 16 vCPUs (AMD EPYC).", "r²SCAN+SOC single point with density of states (13 atoms, 80 k-points, 640-point k-mesh for the density of states): 81 s on 16 vCPUs (AMD EPYC).", "Together these used 61 vCPU-minutes."]}}